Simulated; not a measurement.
{"formula": "NbVSe5", "space_group": "P2_1/m", "property": "band gap", "method": {"name": "HSE06, without phonons or spin–orbit coupling", "program": "dft", "known_error": "In our tests HSE06 left no gap in two magnets that are measured to have one of about 1 eV or more."}, "notes": ["The calculation keeps the crystal's symmetry, so it could miss a gap that needs orbitals or charges to order, or atoms to pair.", "The remaining notes are on the crystal's structure and ground state.", "Without a U, r²SCAN+rVV10 can turn an insulating sulfide or selenide with moments into a metal, as r²SCAN did GaV₄S₈ in our tests, though most such metals had no gap in HSE06 either.", "r²SCAN+rVV10 can give a metal moments that are too large, or that the real one lacks, and can choose the wrong order."], "caution": "Some of these results are doubtful; see the notes after them.", "values": {"band_gap_eV": 0.0}, "structure": {"cell": {"a": 9.221, "b": 3.509, "c": 10.412, "beta": 115.47}, "sites": [["Nb", "2e", 0.228, 0.25, 0.137], ["V", "2e", 0.9356, 0.25, 0.5945], ["Se", "2e", 0.2662, 0.25, 0.4119], ["Se", "2e", 0.5345, 0.25, 0.7423], ["Se", "2e", 0.6629, 0.25, -0.0076], ["Se", "2e", 0.8466, 0.25, 0.3388], ["Se", "2e", 0.9857, 0.25, 0.8637]], "relaxed_in": "r²SCAN+rVV10", "starting_structure": "a guess, made by putting other elements into another crystal's structure, and relaxing or resizing it with learned potentials"}, "ground_state": {"method": "r²SCAN+rVV10", "program": "dft", "energy_above_hull_meV_per_atom": 0, "band_gap_eV": 0.0, "magnetic_order": "ferromagnetic", "kind_of_order_is_decided_in_this_method": false}, "notes_on_the_results": {"notes": ["Neither spin has a gap at the Fermi level in HSE06.", "HSE06's state is the lower of two that were found with the d or f orbitals filled differently, by 3 meV per atom.", "The remaining notes are on the crystal's structure and ground state.", "The magnetic order is undecided, since the lowest states are too close to rank with confidence."]}, "run_times": {"this_property": ["HSE06 single point with band energies (14 atoms, 70 k-points, bands at 13 k-points, spin-polarised): 3.6 min on 16 vCPUs (AMD EPYC).", "HSE06 single point with band energies (14 atoms, 70 k-points, bands at 13 k-points, spin-polarised): 2.0 min on 32 vCPUs (AMD EPYC).", "PBEsol+U single point, 4 runs (14 atoms, 12 k-points, spin-polarised): 8 to 25 s each on 4 vCPUs (AMD EPYC), summing to 60 s.", "PBEsol+U search for the lowest filling of the orbitals (14 atoms, 12 k-points, spin-polarised, light settings): 7.0 min on 4 vCPUs (AMD EPYC).", "Together these used 2.6 vCPU-hours."]}}